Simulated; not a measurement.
{"formula": "CrTa2F12", "space_group": "P-1", "property": "Bader charges", "method": {"name": "r²SCAN+U+rVV10 (U = 1 eV on Cr), with Bader's analysis of the density", "program": "our DFT code", "known_error": "In our tests on over 100 crystals, our DFT code's and VASP's mean charges of an element differed by 0.01 e in the median, and by about 0.3 e at most, in perchlorates, where our DFT code's match a calculation with all the electrons."}, "notes": ["Sites are numbered by element in the order of the structure's list, and are given only where an element's atoms differ by 0.05 e or more.", "A Bader charge is not an oxidation state: in a salt it's usually smaller, and in an alloy it also counts how the atoms share the space.", "Our own script averages the atoms' charges, and gives any maximum of the density on a bond between two like atoms of a non-metal or metalloid to those atoms.", "The values leave out spin–orbit coupling.", "The remaining notes are on the crystal's structure and ground state.", "In our tests on five chlorides and bromides, the gap in r²SCAN with a U was up to 1.5 eV too narrow. We have tested no fluoride, whose gap may be several eV too narrow.", "r²SCAN+U+rVV10 can choose the wrong magnetic order, or give one to a crystal that really has none."], "caution": "The crystal's structure or ground state is in some doubt; see the notes after the results.", "structure": {"cell": {"a": 4.976, "b": 5.408, "c": 8.774, "alpha": 75.84, "beta": 87.84, "gamma": 63.07}, "sites": [["Cr", "1a", 0, 0, 0], ["Ta", "2i", 0.2239, 0.5175, 0.7232], ["F", "2i", 0.1891, 0.2595, 0.9237], ["F", "2i", 0.191, 0.2542, 0.2793], ["F", "2i", 0.1922, 0.2688, 0.6215], ["F", "2i", 0.2532, 0.7405, 0.8675], ["F", "2i", 0.2884, 0.746, 0.5475], ["F", "2i", 0.3514, 0.7116, 0.2144]], "relaxed_in": "r²SCAN+U+rVV10 (U = 1 eV on Cr)", "starting_structure": "a guess, made by putting other elements into another crystal's structure, and relaxing or resizing it with learned potentials"}, "values": {"mean_charges_e": {"Cr": 1.66, "Ta": 3.28, "F": -0.68}, "charges_of_unlike_sites_e": {"F1": -0.75, "F2": -0.65, "F3": -0.64, "F4": -0.74, "F5": -0.63, "F6": -0.72}, "mean_basin_volumes_Å3": {"Cr": 10.4, "Ta": 8.8, "F": 14.6}}, "ground_state": {"method": "r²SCAN+U+rVV10", "program": "our DFT code", "energy_above_hull_meV_per_atom": 0, "magnetic_order": "ferromagnetic", "kind_of_order_is_decided_in_this_method": false}, "notes_on_the_results": {"notes": ["The remaining notes are on the crystal's structure and ground state.", "The lowest calculated mixture of competing phases rests on the fitted energy of Cr, with which that metal's compounds are usually off by 0.1 eV for each of its atoms, and seldom by over 0.3. Alloys and other metal-rich compounds of Cr are left out in r²SCAN+U+rVV10, and one of them might lower the mixture.", "The magnetic order is undecided, since the lowest states are too close to rank with confidence."]}, "run_times": {"this_property": ["Our DFT code, r²SCAN+U+rVV10 single point with Bader charges (15 atoms, 216 k-points, spin-polarised): 40 s on 16 vCPUs (AMD EPYC)."]}}